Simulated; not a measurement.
{"formula": "TiCoSn", "space_group": "F-43m", "property": "relaxed structure and ground state", "method": {"name": "PBE0", "program": "dft", "in_general": "The crystal is relaxed with density functional theory in a plane-wave PAW code, using PBE0, a hybrid functional with a quarter of exact exchange, with spin. DFT starts from a learned potential's guess (PET-MAD or PET-OMat) where that lies near the starting structure, and from the starting structure too where the guess goes far. A few collinear magnetic orders are tried wherever a moment survives, and the relaxation keeps the starting symmetry unless such an order lowers it. All this is at 0 K, for perfectly ordered crystals, without zero-point energy, spin–orbit coupling, a Hubbard U or long-range dispersion forces. Here r²SCAN relaxes each crystal first and searches its magnetic orders. PBE0 then relaxes it again on a coarser k-mesh, and its energy is corrected to the usual mesh by the change that r²SCAN shows between the two. In HSE06, where we tested it, that leaves an error of about 2 meV per atom in an insulator, and up to 20 in a metal. Where both functionals give a crystal no moments and a gap of over 0.15 eV, and r²SCAN shows that the coarser mesh displaces its structure, that is corrected in the same way.", "caveats": ["In a magnetic alloy or element, PBE0 has several states of the d orbitals, and one of lower symmetry may lie below this one. In our tests in HSE06 one did in four of eight such metals, by 0.04 to 0.21 eV per atom. Opposed spins can themselves lower the symmetry and reach such a state, so the difference between the two orders may be off by as much.", "The hcp Co that was compared keeps the crystal's symmetry. In our tests in HSE06, a state of its d orbitals with lower symmetry lay up to 0.11 eV per atom below that, though still above fcc Co."]}, "notes": ["In a magnetic alloy or element, PBE0 has several states of the d orbitals, and one of lower symmetry may lie below this one. In our tests in HSE06 one did in four of eight such metals, by 0.04 to 0.21 eV per atom. Opposed spins can themselves lower the symmetry and reach such a state, so the difference between the two orders may be off by as much.", "PBE0 began from r²SCAN's result, and ran on a coarser k-mesh. Its energy is corrected to the usual mesh by the change that r²SCAN shows between the two, which in a metal leaves it uncertain by 5 to 20 meV per atom.", "The hcp Co that was compared keeps the crystal's symmetry. In our tests in HSE06, a state of its d orbitals with lower symmetry lay up to 0.11 eV per atom below that, though still above fcc Co."], "structure": {"cell": {"a": 5.995}, "sites": [["Ti", "4a", 0, 0, 0], ["Co", "4c", 0.25, 0.25, 0.25], ["Sn", "4b", 0.5, 0.5, 0.5]], "relaxed_in": "PBE0", "starting_structure": "a calculated one from the Materials Project", "before_relaxation": {"space_group": "F-43m", "cell": {"a": 5.951}, "sites": [["Ti", "4a", 0, 0, 0], ["Co", "4c", 0.25, 0.25, 0.25], ["Sn", "4b", 0.5, 0.5, 0.5]]}}, "values": {"volume_Å3_per_atom": 17.95, "density_g_per_cm3": 6.95, "band_gap_eV": 0.0, "magnetic_order": "ferrimagnetic", "net_spin_moment_μB_per_formula_unit": 1.0, "largest_atomic_spin_moment_μB": 1.8}, "notes_on_the_results": {"notes": ["Relaxed TiCoSn: space group F-43m, 3 atoms in the primitive cell, 17.95 Å³ per atom, 6.95 g/cm³", "Neighbours: Ti has 4 Co at 2.60 Å and 6 Sn at 3.00 Å. Co has 4 Sn at 2.60 Å and 4 Ti at 2.60 Å. Sn has 4 Co at 2.60 Å and 6 Ti at 3.00 Å.", "Formation energy: −0.249 eV per atom, from ω-Ti (space group P6/mmm; PBE0 puts this form 12 meV per atom lower than hcp Ti), ferromagnetic fcc Co (space group Fm-3m; PBE0 puts this form 130 meV per atom lower than hcp Co) and grey Sn (space group Fd-3m).", "Magnetism: ferrimagnetic, with a net moment of 1.00 μB per formula unit (μ₀M = 0.216 T). The moments within atomic spheres, whose radii are about 0.4 of each atom's shortest bond and so grow with it, are Ti −0.63, Co 1.80, Sn 0.03 μB. r²SCAN searched the magnetic orders from five collinear starts, and its best with opposed spins was then relaxed in PBE0 too. In PBE0 that lies 9.0 meV per Co above parallel spins, give or take 60 on these k-meshes, which is too little to rank them. In r²SCAN itself, the best order with opposed spins lies 29 meV per Co below parallel spins.", "r²SCAN had relaxed the crystal to 17.42 Å³ per atom.", "Band gap (PBE0): none, so it is a metal."]}, "run_times": {"this_calculation": ["The learned potential PET-OMat, first guess at the structure, which DFT may not use (3 atoms): 9 s on 4 vCPUs (AMD EPYC).", "r²SCAN single point, 11 runs: from 6 s (3 atoms, 9×9×9 k-mesh, light settings) to 48 s (12 atoms, 216 k-points, spin-polarised, light settings) on 4 vCPUs (Intel Xeon), summing to 3.7 min.", "r²SCAN single point (6 atoms, 2,048 k-points, spin-polarised): 58 s on 16 vCPUs (Intel Xeon).", "r²SCAN relaxation (3 atoms, 9×9×9 k-mesh, spin-polarised, 4 steps): 16 s on 4 vCPUs (Intel Xeon).", "r²SCAN relaxation, 2 runs (spin-polarised): 9 s (3 atoms, 16×16×16 k-mesh, 4 steps) and 56 s (6 atoms, 2,048 k-points, 6 steps) on 16 vCPUs.", "r²SCAN single point (6 atoms, 432 k-points, spin-polarised, light settings): 91 s on 4 vCPUs (Intel Xeon).", "PBE0 single point, 6 runs (spin-polarised): from 58 s (3 atoms, 432 k-points) to 5.4 min (6 atoms, 216 k-points) on 16 vCPUs, summing to 17 min.", "PBE0 relaxation, 2 runs (spin-polarised): 4.6 min (3 atoms, 432 k-points, 4 steps) and 7.9 min (6 atoms, 216 k-points, 5 steps) on 16 vCPUs.", "Together these used 8.7 vCPU-hours."]}}